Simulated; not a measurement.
{"formula": "CsOsH2Br8", "space_group": "P-1", "property": "band gap", "method": {"name": "HSE06, without phonons or spin–orbit coupling", "program": "dft", "known_error": "In our one test on a magnet of a 4d or 5d metal HSE06's gap was about 2 eV wider than the measured one, and in 44 magnetic insulators of 3d metals it missed by 0.7 eV on average."}, "notes": ["Whether the gap is direct is judged in the zone of the magnetic cell, which is twice as large as the crystal's primitive cell and folds its bands.", "Spin–orbit coupling, which is left out, may change this gap.", "The remaining notes are on the crystal's structure and ground state.", "The magnetic orders were compared without spin–orbit coupling, which is strong on Os, and can change which is lowest.", "r²SCAN+rVV10 can choose the wrong magnetic order, or give one to a crystal that really has none."], "values": {"band_gap_eV": 1.62, "gap_type": "indirect, but nearly direct", "least_direct_gap_eV": 1.65, "band_gap_with_spin_orbit_eV": null}, "structure": {"cell": {"a": 6.557, "b": 6.576, "c": 9.179, "alpha": 77.98, "beta": 83.99, "gamma": 60.37}, "sites": [["Cs", "1a", 0, 0, 0], ["Os", "1g", 0, 0.5, 0.5], ["H", "2i", 0.3316, 0.3906, 0.1484], ["Br", "2i", -0.0011, 0.7682, 0.649], ["Br", "2i", 0.3046, 0.155, 0.6617], ["Br", "2i", 0.3146, 0.5417, 0.3404], ["Br", "2i", 0.3405, 0.3288, 0.0012]], "relaxed_in": "r²SCAN+rVV10", "starting_structure": "a calculated one from the Alexandria database"}, "ground_state": {"method": "r²SCAN+rVV10", "program": "dft", "energy_above_hull_meV_per_atom": 4, "band_gap_eV": 0.9, "band_gap_with_spin_orbit_eV": 0.75, "magnetic_order": "antiferromagnetic"}, "notes_on_the_results": {"notes": ["HSE06 with spin–orbit coupling isn't set up here for magnets. The change that the coupling makes in r²SCAN+rVV10 would leave a gap of 1.47 eV, but what it does to this partly filled shell there needn't hold in HSE06."]}, "run_times": {"this_property": ["HSE06 single point with band energies (24 atoms, 12 k-points, bands at 5 k-points, spin-polarised): 1.8 min on 32 vCPUs (Intel Xeon)."]}}